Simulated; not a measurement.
{"formula": "La2Ni3RuGa4", "space_group": "P-4m2", "property": "relaxed structure and formation energy", "method": {"name": "r²SCAN", "program": "dft", "known_error": "On alloys and other crystals with few anions or none in our tests, it missed measured formation enthalpies by 0.05 eV per atom and volumes by 1.5% on average. Its competing phases and elements may have used any of our builds. Put on one zero, their energies agreed within 0.13 meV per atom in nine of ten, but about one magnetic run in fifty ended in another state."}, "notes": ["A learned potential took the relaxation's first steps, and DFT finished it. No distortion of lower symmetry was looked for, except any that an order of spins or orbitals brings, so the crystal may be unstable against one.", "The hull is built from a list of measured and predicted phases of these elements, in the same method. Most of those were relaxed by a learned potential and then loosely by DFT, which in a few left the potential's cell as it was.", "In our tests the cohesive energies of 22 transition metals missed by 0.4 eV per atom on average, and a compound carries its elements' errors in proportion.", "The states at the Fermi level are averaged over about 0.1 eV.", "A label such as Ni1 counts that element's sites, in the structure's order.", "Our list of phases has no other structure of this formula, so none was compared."], "structure": {"cell": {"a": 4.242, "c": 9.806}, "sites": [["La", "2g", 0, 0.5, 0.2436], ["Ni", "1a", 0, 0, 0], ["Ni", "2g", 0, 0.5, 0.6237], ["Ru", "1b", 0.5, 0.5, 0], ["Ga", "1c", 0.5, 0.5, 0.5], ["Ga", "1d", 0, 0, 0.5], ["Ga", "2g", 0, 0.5, 0.8729]], "relaxed_in": "r²SCAN", "before_relaxation": {"source": "a calculated one from the Alexandria database", "space_group": "P-4m2", "cell": {"a": 4.271, "c": 9.882}, "sites": [["La", "2g", 0, 0.5, 0.243], ["Ni", "1a", 0, 0, 0], ["Ni", "2g", 0, 0.5, 0.6248], ["Ru", "1b", 0.5, 0.5, 0], ["Ga", "1c", 0.5, 0.5, 0.5], ["Ga", "1d", 0, 0, 0.5], ["Ga", "2g", 0, 0.5, 0.8722]]}}, "values": {"formation_energy_eV_per_atom": -0.563, "energy_above_hull_meV_per_atom": 1, "cohesive_energy_eV_per_atom": 4.51, "band_gap_eV": 0.0, "states_at_fermi_level_per_eV_per_atom": 0.54, "unenhanced_sommerfeld_coefficient_mJ_per_K2_per_mol_of_atoms": 1.28, "density_g_per_cm3": 7.85, "volume_Å3_per_atom": 17.65, "magnetic_order": "none", "dimensions_of_bonding": 3, "is_polar": false, "nearest_neighbours_Å": {"Ni–Ga": 2.44, "Ru–Ga": 2.46, "La–Ni": 3.19}, "neighbours": {"La": "6 Ni (2 at 3.19 and 4 at 3.27 Å), 2 Ru at 3.19 Å and 8 Ga (4 at 3.21 and 4 at 3.29 Å)", "Ni1": "4 Ga at 2.46 Å, 4 Ru at 3.00 Å and 4 La at 3.19 Å [distorted cuboctahedron]", "Ni2": "5 Ga at 2.44 Å and 4 La at 3.27 Å", "Ru": "4 Ga at 2.46 Å, 4 Ni at 3.00 Å and 4 La at 3.19 Å", "Ga1 and Ga2": "4 Ni at 2.44 Å, 4 Ga at 3.00 Å and 4 La at 3.29 Å", "Ga3": "3 Ni (1 at 2.44 and 2 at 2.46 Å), 2 Ru at 2.46 Å and 4 La at 3.21 Å"}, "shortest_distances_of_other_pairs_Å": {"Ni–Ni": 3.86}, "lowest_mixture_of_other_formulas": [{"formula": "LaNi2Ga3", "space_group": "Cmcm", "share_of_atoms": 0.6, "formation_energy_eV_per_atom": -0.612, "structure_is_by_analogy": true}, {"formula": "LaRuGa", "space_group": "P4/nmm", "share_of_atoms": 0.225, "formation_energy_eV_per_atom": -0.601, "structure_is_by_analogy": true}, {"formula": "LaNi4Ga", "space_group": "Cmmm", "share_of_atoms": 0.15, "formation_energy_eV_per_atom": -0.408, "structure_is_by_analogy": true}, {"formula": "Ru", "share_of_atoms": 0.025}], "energy_above_that_mixture_meV_per_atom": 1}, "notes_on_the_results": {"notes": ["The formation energy is relative to double hcp La, ferromagnetic fcc Ni, hcp Ru and α-Ga.", "The relaxed crystal is itself among the listed phases, one from Alexandria.", "No lower state came from starting with parallel or opposed spins."]}, "run_times": {"relaxation_and_ground_state": ["The learned potential PET-OMat, first guess at the structure, which DFT may not use (10 atoms): 7 s on 4 vCPUs (AMD EPYC).", "r²SCAN single point, 8 runs (10 atoms): from 10 s (196 k-points, light settings) to 34 s (196 k-points, spin-polarised, light settings) on 4 vCPUs (AMD EPYC), summing to 3.0 min.", "r²SCAN single point, 4 runs (20 atoms, spin-polarised, light settings): from 21 s (98 k-points) to 33 s (108 k-points) on 16 vCPUs (AMD EPYC), summing to 1.8 min.", "r²SCAN relaxation (10 atoms, 216 k-points, 4 steps): 26 s on 4 vCPUs (AMD EPYC).", "r²SCAN single point with band energies (10 atoms, 256 k-points, bands at 126 k-points): 14 s on 16 vCPUs (AMD EPYC).", "Together these used 46 vCPU-minutes."]}}